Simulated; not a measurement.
{"formula": "Y3Mg3CuGaAl", "space_group": "P-6", "property": "optical response and colour of a metal", "method": {"name": "r²SCAN", "program": "dft", "known_error": "In our tests on 21 metals, its reflectance near 633 nm missed the measured one by 4 percentage points in the median, but by 19 to 28 in copper, TiN and AuAl₂, and in an earlier test by 38 in VN."}, "notes": ["The spectrum is that of independent particles, without local fields or spin–orbit coupling. The free electrons' damping isn't calculated, but taken as 0.1 eV. The transitions between bands are smeared by 0.1 eV, and their lifetimes, which would smooth peaks and dips, are left out.", "A reflectance is a flat surface's at normal incidence, and the colour is that of its mirror reflection in daylight. They and ε are means over polarisations. The film is free-standing and has that mean ε, and the sunlight is AM1.5G. The sphere is far smaller than the wavelength, and a value for a range is a mean over photon energy.", "The lowest plasmon is taken as the first energy at which ε₁ rises through zero with an ε₂ under 2, or under 5 if that zero is sharp. The strongest peak of energy loss can lie far higher. Over 8 eV ε₁ often grazes zero, so the plasmon can be many eV wide, and another zero could have counted. Its energy hasn't been tested against measurement."], "values": {"unscreened_plasma_energy_of_free_electrons_eV": 3.04, "least_unscreened_plasma_energy_over_polarisations_eV": 1.85, "polarisation_of_plasmon_and_onset": "along c", "lowest_plasmon_eV": 12.68, "interband_onset_eV": null, "reflectance_percent": {"450 nm": 54, "550 nm": 64, "633 nm": 60, "650 nm": 60}, "permittivity_at_633_nm": {"ε1": -7.2, "ε2": 22}, "interband_ε2": {"0.5 eV": 66, "0.75 eV": 41, "1 eV": 37, "1.25 eV": 30, "1.5 eV": 27, "2 eV": 22, "3 eV": 8.5, "5 eV": 6.8}, "plasmonic_quality_−ε1/ε2_at_633_nm": 0.33, "colour_CIELAB": {"L*": 83, "a*": -5, "b*": 7, "C*": 8}, "sunlight_absorbed_by_an_opaque_piece_percent": 39, "daylight_through_a_10_nm_film_percent": 25, "width_of_hyperbolic_range_eV": 0.0, "absorption_of_a_small_sphere_in_water_um2_per_um3": {"400 to 700 nm": 21, "700 to 1350 nm": 5.2}, "mean_interband_ε2_from_800_to_2500_nm": 38}, "structure": {"cell": {"a": 7.353, "c": 4.322}, "sites": [["Y", "3j", 0.006, 0.4158, 0], ["Mg", "3k", 0.0011, 0.7612, 0.5], ["Cu", "1a", 0, 0, 0], ["Ga", "1d", "1/3", "2/3", 0.5], ["Al", "1f", "2/3", "1/3", 0.5]], "relaxed_in": "r²SCAN", "starting_structure": "a calculated one from the Open Quantum Materials Database"}, "ground_state": {"method": "r²SCAN", "program": "dft", "energy_above_hull_meV_per_atom": 0, "magnetic_order": "none"}, "notes_on_the_results": {"notes": ["The free electrons' plasma energy is 3.04 eV (1.8 across c and 4.6 along c). The plasmon is given for light polarised along c, where the crystal conducts best. That polarisation's ε₁ first rises through zero at 2.00 eV, but with an ε₂ of 13 that is too damped to count as a plasmon. The lowest zero that is sharp, or has little loss, is the plasmon at 12.68 eV.", "For light polarised along c, the ε₂ of the transitions between bands is already over 1 at 0.3 eV, the lowest energy that is looked at, so no onset is given. A clear window, in which it stays under 1 just above the plasmon, is looked for only where the plasmon lies under 5 eV.", "At 633 nm, by axis, ε is −10 + 27i across c and −0.79 + 12i along c. Depending on the polarisation, it reflects 66% across c and 47% along c, a contrast of 20 points by the unrounded values.", "The absorption of a small sphere of it in water has no strong, clear peak between 0.5 and 5 eV, but rises to 77 μm² per μm³ by 5 eV. The sphere's plasmon needs ε₁ near −3.5 and a small ε₂.", "From 0.3 eV, the lowest energy that is looked at, to 1.56 eV, ε₁ is negative for one polarisation and positive for another, and that is the widest of several such stretches. But to count as hyperbolic it has to be larger in size than ε₂ in both, and no such range is 0.05 eV wide. Within that stretch it comes nearest at 0.43 eV, where ε is 26 + 79i across c and −81 + 74i along c."]}, "run_times": {"this_property": ["r²SCAN single point with independent-particle optics (9 atoms, 360 k-points, 123 bands, k·p interpolation between the k-points): 1.7 min on 4 vCPUs (AMD EPYC)."]}}